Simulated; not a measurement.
{"material": "amorphous Si₃₈Ba₂₈Pb₂₂Te₁₂ oxide", "family": "optical oxide films and glasses", "design": {"base": "Si", "second": "Pb", "second_percent": 22, "third": "Ba", "third_percent": 28, "fourth": "Te", "fourth_percent": 12}, "nominal_atomic_percent": {"Ba": 11.2, "O": 60.0, "Pb": 8.8, "Si": 15.2, "Te": 4.8}, "method": "The learned potential PET-MAD-S 1.6 cooled 6 melts of about 99 atoms (starting temperature 3600 to 4300 K) at 79 to 95 K/ps, with its pressure corrected to DFT's, to 45% of their starting temperature, and then to 300 K in a few ps. r²SCAN+rVV10 then relaxed each glass's atoms and volume at 0 K. Springs kept the hot anions from pairing. So fast a quench leaves more disorder than a real glass has, and the composition may really crystallise or unmix. VASP then calculated the cells in r²SCAN+rVV10 at one k-point, without spin. A learned potential proposes how the ions follow a strain or a field, and directions in which it slides are pinned. That can leave one cell's modulus a fifth too high. The moduli are Voigt's averages, an upper bound. Neighbours are counted within 1.32 times the cation's usual distance to its three nearest anions, and their means are over the cations. The mean bond length averages each kind of bond's median. The formation energy is from the elements' crystals and molecules, with no correction. The electrons' responses are plain r²SCAN's. The spectrum is of independent electrons on a finer mesh, with the empty bands raised by HSE06's shift. Tauc's line is fitted where α is 30,000 to 200,000 per cm, and no gap is given where it ends well below the cells' lowest transitions. The index is at 633 nm, from ε∞ in a finite field, with that spectrum's dispersion.", "check_against_measurements": {"summary": "Against measurements on dense films and bulk glasses of oxides and oxynitrides, this method's mean error, and its root-mean-square error in a change, were: density 1% low and 5% (45 cases); Young's modulus 18% low and 21% (29 cases); index 1% high and 3% (34 cases); dielectric constant κ 3% low and 37% (76 cases); Tauc gap 13% low and 23% (31 cases, and 1 with no value). Over amorphous materials of all sorts, they were 1% high and 2% for 50 bond lengths, and 1% high and 13% for 53 coordination numbers. No formation energy or thermal conductivity was compared.", "properties": {"density": {"bar": "met", "least_change_taken_as_resolved": "12%"}, "Young's modulus": {"bar": "missed, with an error in a change of 21% (23% among films), against a bar of 11% and 64% for predicting no change", "least_change_taken_as_resolved": "26%"}, "refractive index": {"bar": "missed, with an error in a change of 4.1% among films, against a bar of 3.5% and 19% for predicting no change", "least_change_taken_as_resolved": "7%"}, "dielectric constant κ": {"bar": "missed, with an error in a change of 37% (45% among films), against a bar of 15% and 90% for predicting no change", "least_change_taken_as_resolved": "57%"}, "Tauc gap": {"bar": "missed, with an error in a change of 23%, against a bar of 9% and 39% for predicting no change", "least_change_taken_as_resolved": "26%"}, "mean bond length": {"bar": "missed, with an error in a change of 2.7% among films, against a bar of 2% and 22% for predicting no change", "least_change_taken_as_resolved": "4%"}, "mean coordination number": {"bar": "missed, with an error in a change of 13% (15% among films), against a bar of 10% and 69% for predicting no change", "least_change_taken_as_resolved": "17%"}}}, "density_g_per_cm3": {"mean": 5.157, "standard_error": 0.046, "cells": 6}, "youngs_modulus_gpa": {"mean": 40.41, "standard_error": 1.848, "cells": 6}, "refractive_index": {"mean": 1.847, "standard_error": 0.015, "cells": 3}, "static_dielectric_constant": {"mean": 11.929, "standard_error": 0.272, "cells": 3}, "tauc_gap_ev": {"mean": 3.743, "standard_error": 0.284, "cells": 3}, "mean_coordination": {"mean": 5.11, "standard_error": 0.044, "cells": 6}, "mean_bond_length_angstrom": {"mean": 2.292, "standard_error": 0.008, "cells": 6}, "formation_energy_ev_per_atom": {"mean": -2.539, "standard_error": 0.008, "cells": 6}, "neighbours": {"Ba": {"O": {"number": 7.606, "median_distance_angstrom": 2.777}}, "O": {"Ba": {"number": 1.41, "median_distance_angstrom": 2.777}, "Pb": {"number": 0.699, "median_distance_angstrom": 2.426}, "Si": {"number": 1.011, "median_distance_angstrom": 1.635}, "Te": {"number": 0.281, "median_distance_angstrom": 1.894}}, "Pb": {"O": {"number": 4.788, "median_distance_angstrom": 2.426}}, "Si": {"O": {"number": 4.0, "median_distance_angstrom": 1.635}}, "Te": {"O": {"number": 3.448, "median_distance_angstrom": 1.894}}}, "spectrum": {"note": "Near and below the gap it includes the defect states that so fast a quench leaves.", "photon_energy_ev": [2.7, 3.2, 3.7, 4.2, 4.7, 5.2, 5.7, 6.2, 6.7], "epsilon_2": [0.0, 0.0, 0.03, 0.197, 0.454, 1.085, 1.776, 2.412, 2.8]}, "notes_on_the_results": {"remarks": ["Cell 2 gave no response to a field. Its Born charges missed their sum rule by over 0.1 e an atom, as a stalled run's can, and it is left out.", "HSE06's highest filled and lowest empty levels at Γ, which may be a defect's, lie 4.18, 4.21, 4.03, 3.78 eV apart in the cells. It puts the six levels on each side of the gap 0.82 eV further apart, on average, than r²SCAN does.", "Tauc's line is fitted to the cells' mean r²SCAN spectrum of independent electrons, raised by that much, where α is 30,000 to 200,000 cm⁻¹. α first reaches 10,000 cm⁻¹ at 4.10 eV and 100,000 cm⁻¹ at 5.05 eV.", "The cells' own indices are 1.863, 1.818, 1.860, and those cells' mean density is 5.116 g/cm³."]}, "run_times": ["melt and quench on the learned potential PET-MAD-S 1.6 (with VASP's single points, to correct its pressure), 5 runs (97 to 100 atoms): 6,519 to 19,720 s each on 4 vCPUs (Intel Xeon).", "r²SCAN+rVV10 relaxation in VASP, 6 runs (97 to 100 atoms): 427 to 1,827 s each on 16 vCPUs (AMD EPYC, Intel Xeon).", "r²SCAN response to a field in VASP, 4 runs (97 to 100 atoms): 1,502 to 2,078 s each on 16 vCPUs (AMD EPYC).", "r²SCAN+rVV10 force constants in VASP, 3 runs (97 to 100 atoms): 610 to 1,452 s each on 16 vCPUs (AMD EPYC, Intel Xeon).", "r²SCAN+rVV10 elastic constants in VASP, 6 runs (97 to 100 atoms): 884 to 1,965 s each on 16 vCPUs (AMD EPYC).", "HSE06 levels in VASP, 4 runs (97 to 100 atoms): 234 to 389 s each on 16 vCPUs (AMD EPYC).", "r²SCAN optical spectrum in VASP, 4 runs (97 to 100 atoms): 706 to 802 s each on 16 vCPUs (AMD EPYC, Intel Xeon).", "r²SCAN response to a field in VASP (again, by damped steps, as the Born charges had missed their sum rule), with no result: 4,064 s on 16 vCPUs (AMD EPYC).", "r²SCAN response to a field in VASP (again, by damped steps, as the Born charges had missed their sum rule) (98 atoms): 1,766 s on 16 vCPUs (AMD EPYC).", "melt and quench on the learned potential PET-MAD-S 1.6 (100 atoms): 4,331 s on 4 vCPUs (Intel Xeon)."]}